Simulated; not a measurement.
{"formula": "Ti3B4", "space_group": "Immm", "property": "dilute substitutional solute", "of": {"solute": "Rh"}, "method": {"name": "r²SCAN supercell, relaxed in a fixed cell and corrected for its strain", "program": "dft", "known_error": "In pure non-magnetic metals, plain r²SCAN missed 22 measured heats of solution by 0.13 eV on average and up to 0.5, 32 changes of volume by 0.6 Å³ and up to 3.8, with transition metals' the worst, and 18 bindings with a vacancy by 0.07 eV and up to 0.2, and all three heats at saturation were 0.3 to 0.7 eV too high; no compound was checked."}, "notes": ["One atom of Rh took the place of one of Ti or B in a supercell of 105 atoms that repeats every 9.8 Å, and the atoms were relaxed in the fixed cell. Each of four unlike sites was calculated.", "An element's sites are numbered in the order in which the structure lists them."], "values": {"replaces": "Ti", "site": ["Ti", "4j", 0.5, 0, 0.1852], "heat_of_solution_from_its_element_eV": 0.26, "chemical_potential_of_the_replaced_atom_for_that_heat_from_its_element_eV": -0.26, "heat_of_solution_at_saturation_eV": 1.74, "change_of_volume_Å3_per_solute_atom": -3.3}, "structure": {"cell": {"a": 3.033, "b": 3.256, "c": 13.721}, "sites": [["Ti", "2a", 0, 0, 0], ["Ti", "4j", 0.5, 0, 0.1852], ["B", "4i", 0, 0, 0.4357], ["B", "4j", 0.5, 0, 0.3683]], "relaxed_in": "r²SCAN", "starting_structure": "a calculated one from the Materials Project"}, "ground_state": {"method": "r²SCAN", "program": "dft", "energy_above_hull_meV_per_atom": 0, "magnetic_order": "none"}, "notes_on_the_results": {"notes": ["Its heat of solution on Ti2 is 0.26 eV, counted from fcc Rh (space group Fm-3m). That is for the growth of the host that favours the solute most, with a chemical potential, counted from the element at 0 K, of −0.26 eV for Ti, in equilibrium with solid TiB₂ from the Materials Project. The heat would be 2.08 eV on B2, 2.92 eV on Ti1 and 3.34 eV on B1, in the growth that favours each. So those differences needn't be site preferences. The Rh prefers the site of Ti2 to that of B2 by 1.87 eV where the host is grown poorest in Ti, and the site of Ti2 to that of B2 by 1.76 eV where it is poorest in B. At saturation the heat on Ti2 is 1.74 eV, with chemical potentials, counted from the elements at 0 K, of −1.48 eV for Rh and −0.26 eV for Ti, in equilibrium with solid TiB₂ from the Materials Project and solid Ti₂Rh from the Materials Project. The higher the heat at saturation, the less dissolves.", "With the Rh on Ti2, relaxing moves the nearest atoms: 7 B by 0.01 Å outwards. The Rh stays on the site, and as nearest neighbours has 7 B at 2.34 to 2.52 Å. By the cell's stress and the host's bulk modulus, each atom of Rh would shrink the crystal by 3.3 Å³, or 35% of a mean atom's volume. The Rh has next to no moment.", "On B2 the Rh would change the volume by +13.2 Å³, and has 2 B at 2.12 Å and 5 Ti at 2.33 to 2.40 Å. On Ti1 it would change the volume by −0.8 Å³, and has 12 B at 2.42 to 2.47 Å. On B1 it would change the volume by +14.9 Å³, and has 3 B at 2.00 to 2.10 Å and 2 Ti at 2.34 Å.", "No site between the atoms was calculated. Each cell was relaxed again after the Rh had been pushed 0.3 Å off its place, so that no symmetry could hold it. That gained no more than 0.02 eV. A lower form may still have been missed. Zero-point motion and the entropy of vibrations are left out."]}, "run_times": {"this_property": ["Choice of a supercell: 2 s on 16 vCPUs (Intel Xeon).", "r²SCAN single point, 11 runs: from 14 s (7 atoms, 2,160 k-points) to 2.5 min (105 atoms, 144 k-points) on 16 vCPUs (AMD EPYC), summing to 15 min.", "r²SCAN relaxation in a fixed cell, 12 runs (105 atoms, 3×3×3 k-mesh): from 45 s (5 steps) to 2.9 min (6 steps) on 16 vCPUs (AMD EPYC), summing to 18 min.", "Together these used 8.6 vCPU-hours.", "Its runs, timed or not, include those on the perfect crystal, but not any shared ones behind its elements' energies and its competing phases."]}}